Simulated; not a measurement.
{"formula": "Mg3BN3", "space_group": "P6_3/mmc", "property": "doping limits", "method": {"name": "r²SCAN supercells of the charged native defects, at one k-point, corrected for their size, and set against HSE06's band edges", "program": "VASP 6.6.1, with our DFT code for the band edges and the permittivity, and pydefect 0.10.1 for the correction", "known_error": "Where two crystals' limits differed by 0.75 eV or more, the one with the lower value had reached the higher measured carrier density in 26 of 26 p-type pairs, mostly against three oxides, and 36 of 47 n-type ones, and in wide gaps the limits can be too hopeful by 0.7 eV or more."}, "notes": ["The limits are from vacancies of Mg, B and N; the vacancy of a whole BN₂ ion; interstitial Mg, B and N; the antisites N on Mg, N on B, Mg on N, B on Mg, Mg on B and B on N. Net charges are in brackets, with any spin. With its electrons paired, each is taken at its usual charges, or, if it has none, at growing charges of both signs, up to one that is too great for it, and beyond 4 only as far as its ions' full charges lead. Unpaired electrons are tried where one of those states has a level for them. A listed state needn't be the defect's stable one anywhere in the gap, and at a high charge may include carriers that the host traps beside it. No molecular ion was calculated as an interstitial. The supercell has 126 atoms, and its images lie 10.6 Å apart. There, at one mean-value k-point, away from Γ, VASP relaxed 98 defect structures with PBEsol, and then, with r²SCAN, each defect's best at each charge that it held. A relaxation stops, often at its first step in the second functional, once it is predicted to gain under 4 meV more in the first or 8 meV in the second, and that gain is counted. One that runs out of steps may have up to 50 meV left. The size correction (after Kumagai and Oba) uses a static permittivity of 6.3 to 13.6 by axis.", "A limit is the Fermi level at which the first of these native defects costs nothing, and says nothing of whether a dopant dissolves or is shallow.", "The remaining notes are on the crystal's structure and ground state.", "The gap in r²SCAN is typically 20 to 30% too narrow, by our tests."], "caution": "Some of these results are doubtful; see the notes after them.", "values": {"host_band_gap_eV": 2.53, "p_type_limit_above_valence_band_eV": 0.42, "n_type_limit_below_conduction_band_eV": -1.02, "growth_for_these_limits": "the best for each doping"}, "structure": {"cell": {"a": 3.535, "c": 16.006}, "sites": [["Mg", "2b", 0, 0, 0.25], ["Mg", "4f", "1/3", "2/3", 0.1227], ["B", "2a", 0, 0, 0], ["N", "2c", "1/3", "2/3", 0.25], ["N", "4e", 0, 0, 0.0837]], "relaxed_in": "r²SCAN", "starting_structure": "a measured one from the Crystallography Open Database"}, "ground_state": {"method": "r²SCAN", "program": "our DFT code", "energy_above_hull_meV_per_atom": 16, "magnetic_order": "none"}, "notes_on_the_results": {"notes": ["Aligned by the mean electrostatic potential, HSE06's valence-band top lies 0.60 eV below r²SCAN's, and its conduction-band bottom 0.15 eV above r²SCAN's, whose gap is 1.78 eV with the supercell's settings. The chemical potentials are bounded by the crystal's competing phases, calculated in our DFT code with r²SCAN at 0 K, and by N₂ at 1000 K and 1 bar, with free energies from CODATA and the NIST-JANAF tables. Any lower form of its own formula is ignored. These energies put the crystal 16 meV per atom above its competing phases of other formulas, which is within the functional's error, so it is taken as level with them, which narrows the chemical potentials' range or fixes them.", "p-type limit: 0.42 eV, counted from the valence-band top into the gap. With the Fermi level there, interstitial B (3+) costs nothing. This is with chemical potentials, counted from the elements at 0 K, of −0.85 eV for Mg, −1.73 eV for B and −1.03 eV for N, in equilibrium with N₂ gas at 1000 K and 1 bar, solid BN from the Materials Project and solid Mg₃N₂ from the Materials Project.", "In that growth, with the Fermi level at the valence-band top, the formation energies, in the order in which the donors would pin it, are −1.25 eV for interstitial B (3+), −0.76 eV for interstitial Mg (2+), −0.05 eV for B on Mg (+), 0.30 eV for the N vacancy (2+, spin 1/2), 0.65 eV for Mg on N (3+), 0.66 eV for the BN₂ vacancy (3+), 0.80 eV for the N vacancy (3+), 0.90 eV for the BN₂ vacancy (2+, spin 1/2), 0.59 eV for the N vacancy (+), 2.62 eV for interstitial N (3+), 2.81 eV for N on B (2+), 4.44 eV for N on Mg (3+), 3.77 eV for Mg on N (2+, spin 1/2), 2.11 eV for interstitial N (+, spin 1), 4.61 eV for N on Mg (2+, spin 1/2), 3.25 eV for N on B (+, spin 1/2), 4.61 eV for N on Mg (+) and 5.19 eV for Mg on N (+). Where a defect costs more at a greater charge, by these energies it never takes that charge with the Fermi level in the gap. For interstitial N (2+) there is only a rough estimate from PBEsol, by which it would pin the Fermi level later. Interstitial B (3+) has 3 N at 1.53 Å.", "n-type limit: −1.02 eV, counted from the conduction-band bottom into the gap, and so inside the band. Only with the Fermi level there would interstitial N (3−) cost nothing. This is with chemical potentials, counted from the elements at 0 K, of 0.00 eV for Mg, −0.45 eV for B and −2.30 eV for N, in equilibrium with elemental Mg, solid BN from the Materials Project and solid Mg₃N₂ from the Materials Project.", "In that growth, with the Fermi level at the conduction-band bottom, the formation energies, in the order in which the acceptors would pin it, are 3.07 eV for interstitial N (3−), 2.40 eV for the Mg vacancy (2−), 2.61 eV for B on N (2−), 3.23 eV for interstitial N (2−, spin 1/2), 5.02 eV for the B vacancy (3−), 4.31 eV for the B vacancy (2−, spin 1/2), 2.39 eV for Mg on B (−), 2.67 eV for B on N (−, spin 1/2), 2.76 eV for the N vacancy (−), 8.96 eV for N on Mg (3−), 3.25 eV for the Mg vacancy (−, spin 1/2), 4.16 eV for interstitial N (−), 6.14 eV for Mg on N (−) and 6.31 eV for N on Mg (−, spin 1). Where a defect costs more at a greater charge, by these energies it never takes that charge with the Fermi level in the gap. Interstitial N (3−) has 3 B at 1.55 Å and 1 Mg at 2.03 Å.", "HSE06 often falls short in a gap this wide. DD-RSH-CAM, a hybrid whose exact exchange follows the crystal's screening in r²SCAN, puts the band edges 3.5 eV apart, by our DFT code and without spin–orbit coupling. With its edges in place of HSE06's, the same defects would give a p-type limit of 1.18 eV and an n-type limit of −0.78 eV. In our tests on four oxides and nitrides, published n-type limits lay within about 0.2 eV of DD-RSH-CAM's, and three p-type ones between the two hybrids'.", "Mg on N (5+) and Mg on N (4+) are left out, since each doesn't hold that charge here, and takes electrons from the valence band or from distant atoms. The N vacancy (3−), the N vacancy (2−), N on Mg (5−), N on Mg (2−), N on Mg (4−), Mg on N (3−) and Mg on N (2−) are left out, since each doesn't hold that charge here, and gives electrons to the conduction band or to distant atoms. Whether a defect holds a charge was tested only in PBEsol or r²SCAN, so a state that is left out might be held with the Fermi level between r²SCAN's band edge and HSE06's. Both limits lie beyond r²SCAN's own band edges, so such a state could pin the Fermi level sooner. One of the runs for interstitial N (2+) gave no usable energy, so a cheaper form may have been missed. Far inside a band, a charge state that wasn't calculated can form first. So may one that the defect doesn't hold at the band's edge. Such a limit can therefore be too hopeful, by up to about 1 eV.", "The remaining notes are on the crystal's structure and ground state.", "Only estimates put some other structures of this formula higher, so one may still be lower. They rest partly on a stored DFT result in our DFT code's r²SCAN+rVV10, shifted by a fit to the scale of our DFT code's r²SCAN, and partly on a structure that a learned potential relaxed, and DFT didn't."]}, "run_times": {"this_property": ["Our DFT code, r²SCAN single point (14 atoms, 98 k-points): 6 s on 4 vCPUs (AMD EPYC).", "Our DFT code, HSE06 single point (14 atoms, 98 k-points): 17 s on 16 vCPUs (AMD EPYC).", "Our DFT code, r²SCAN single point with band energies (14 atoms, 128 k-points, bands at 4 k-points): 8 s on 4 vCPUs (AMD EPYC).", "Our DFT code, r²SCAN DFPT Γ-point phonons, permittivity and Born charges with their ground state (14 atoms, 128 k-points, further k-points of its own for the field's response): 18 s on 16 vCPUs (AMD EPYC).", "pydefect, finite-size charge corrections, 131 runs: 2 to 5 s each on 4 vCPUs, summing to 6.4 min.", "Our DFT code, r²SCAN DFPT permittivity and Born charges with their ground state (14 atoms, 128 k-points, further k-points of its own for the field's response): 10 s on 16 vCPUs (AMD EPYC).", "Our DFT code, RPA@r²SCAN dielectric matrix at one q-point with its ground state (14 atoms, 9 k-points, 723 empty bands, 150 eV screening cutoff): 11 s on 16 vCPUs (AMD EPYC).", "Our DFT code, DD-RSH-CAM single point (14 atoms, 98 k-points): 20 s on 16 vCPUs (AMD EPYC).", "Its runs, timed or not, include those on the perfect crystal, and any on an element, but not those behind its hull of competing phases."]}}